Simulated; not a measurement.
{"series": "surface segregation, as the crystal changes (dopant: Te; face: (111); cover: H)", "what_changes": "the crystal", "about": "These values are gathered from the members' own records, and the series may have further members that aren't given here. A pair of members is compared in the methods that have both. The methods disagree on it if two put it in opposite orders, each by more than any stated margin, and it's otherwise too close to tell if one is within that margin. Signs are counted likewise. A percentage is null where the mean size is within the margin. Agreement between methods doesn't show that they're right.", "quantities": [{"quantity": "the segregation energy from a deep layer to the lowest site in the outermost layer of the atoms that it replaces, with any cover left in place, in eV", "methods_and_checks": ["Plane-wave PAW DFT on slabs in the DFT code, with no zero-point terms. The structures were relaxed with r²SCAN+rVV10, and any other method is a single point on those. This sort of step missed our check against measurements. Against 6 measured segregation enthalpies on Si(001) and Ge(001), r²SCAN+rVV10 was off by 0.29 eV on average (53% of their mean size), and too low in 4. On the same structures the error was 0.30 eV (53%) in HSE06-D3(BJ), 0.26 eV (47%) in rev-vdW-DF2, 0.28 eV (51%) in RPBE. Of 9 differences over 0.3 eV between those cases, r²SCAN+rVV10 had the right sign in 8, and was off by 0.39 eV (72%) on average. The references are all one laboratory's, from growth that may not have reached equilibrium, and no compound was checked. RPBE has no dispersion term, so can put a state that dispersion binds, as it does a large adsorbed molecule, far too high. The methods' agreement is therefore also counted without it. "], "members": [{"member": "Ge", "note": "Its own record lists a doubt.", "r²SCAN+rVV10": 0.64, "HSE06-D3(BJ)": 0.51, "rev-vdW-DF2": 0.85, "RPBE": 0.97}, {"member": "Si", "note": "Its own record lists a doubt.", "r²SCAN+rVV10": 0.99, "HSE06-D3(BJ)": 0.98, "rev-vdW-DF2": 0.94, "RPBE": 0.99}], "agreement": {"margin": 0.03, "all methods but RPBE": {"on_each_member's_sign": {"agree": 2, "disagree": 0}, "on_each_pair's_order": {"agree": 1, "disagree": 0}}, "all methods": {"on_each_member's_sign": {"agree": 2, "disagree": 0}, "on_each_pair's_order": {"agree": 0, "disagree": 0, "too_close_to_tell": 1}}, "HSE06-D3(BJ) against r²SCAN+rVV10": {"on_each_member's_sign": {"agree": 2, "disagree": 0}, "on_each_pair's_order": {"agree": 1, "disagree": 0}, "mean_difference": -0.07, "mean_absolute_difference_as_percent_of_the_mean_size": 8.6, "mean_absolute_difference_in_changes_between_members_as_percent_of_their_mean_size": 34.3}, "rev-vdW-DF2 against r²SCAN+rVV10": {"on_each_member's_sign": {"agree": 2, "disagree": 0}, "on_each_pair's_order": {"agree": 1, "disagree": 0}, "mean_difference": 0.08, "mean_absolute_difference_as_percent_of_the_mean_size": 16.0, "mean_absolute_difference_in_changes_between_members_as_percent_of_their_mean_size": 74.3}, "RPBE against r²SCAN+rVV10": {"on_each_member's_sign": {"agree": 2, "disagree": 0}, "on_each_pair's_order": {"agree": 0, "disagree": 0, "too_close_to_tell": 1}, "mean_difference": 0.165, "mean_absolute_difference_as_percent_of_the_mean_size": 20.2, "mean_absolute_difference_in_changes_between_members_as_percent_of_their_mean_size": 94.3}}}, {"quantity": "the segregation energy from a deep layer to the lowest site in the second outermost layer of the atoms that it replaces, with any cover left in place, in eV", "methods_and_checks": ["Plane-wave PAW DFT on slabs in the DFT code, with no zero-point terms. The structures were relaxed with r²SCAN+rVV10, and any other method is a single point on those. This sort of step missed our check against measurements. Against 6 measured segregation enthalpies on Si(001) and Ge(001), r²SCAN+rVV10 was off by 0.29 eV on average (53% of their mean size), and too low in 4. On the same structures the error was 0.30 eV (53%) in HSE06-D3(BJ), 0.26 eV (47%) in rev-vdW-DF2, 0.28 eV (51%) in RPBE. Of 9 differences over 0.3 eV between those cases, r²SCAN+rVV10 had the right sign in 8, and was off by 0.39 eV (72%) on average. The references are all one laboratory's, from growth that may not have reached equilibrium, and no compound was checked. RPBE has no dispersion term, so can put a state that dispersion binds, as it does a large adsorbed molecule, far too high. The methods' agreement is therefore also counted without it. "], "members": [{"member": "Ge", "note": "Its own record lists a doubt.", "r²SCAN+rVV10": -0.96, "HSE06-D3(BJ)": -0.99, "rev-vdW-DF2": -0.96, "RPBE": -1.16}, {"member": "Si", "note": "Its own record lists a doubt.", "r²SCAN+rVV10": -0.43, "HSE06-D3(BJ)": -0.43, "rev-vdW-DF2": -0.48, "RPBE": -0.62}], "agreement": {"margin": 0.03, "all methods but RPBE": {"on_each_member's_sign": {"agree": 2, "disagree": 0}, "on_each_pair's_order": {"agree": 1, "disagree": 0}}, "all methods": {"on_each_member's_sign": {"agree": 2, "disagree": 0}, "on_each_pair's_order": {"agree": 1, "disagree": 0}}, "HSE06-D3(BJ) against r²SCAN+rVV10": {"on_each_member's_sign": {"agree": 2, "disagree": 0}, "on_each_pair's_order": {"agree": 1, "disagree": 0}, "mean_difference": -0.015, "mean_absolute_difference_as_percent_of_the_mean_size": 2.2, "mean_absolute_difference_in_changes_between_members_as_percent_of_their_mean_size": 5.7}, "rev-vdW-DF2 against r²SCAN+rVV10": {"on_each_member's_sign": {"agree": 2, "disagree": 0}, "on_each_pair's_order": {"agree": 1, "disagree": 0}, "mean_difference": -0.025, "mean_absolute_difference_as_percent_of_the_mean_size": 3.6, "mean_absolute_difference_in_changes_between_members_as_percent_of_their_mean_size": 9.4}, "RPBE against r²SCAN+rVV10": {"on_each_member's_sign": {"agree": 2, "disagree": 0}, "on_each_pair's_order": {"agree": 1, "disagree": 0}, "mean_difference": -0.195, "mean_absolute_difference_as_percent_of_the_mean_size": 28.1, "mean_absolute_difference_in_changes_between_members_as_percent_of_their_mean_size": 1.9}}}, {"quantity": "the segregation energy from a deep layer to a bare top site, whose covering atom goes to the gas as half a molecule, in eV", "methods_and_checks": ["Plane-wave PAW DFT on slabs in the DFT code, with no zero-point terms. The structures were relaxed with r²SCAN+rVV10, and any other method is a single point on those. This sort of step missed our check against measurements. Against 6 measured segregation enthalpies on Si(001) and Ge(001), r²SCAN+rVV10 was off by 0.29 eV on average (53% of their mean size), and too low in 4. On the same structures the error was 0.30 eV (53%) in HSE06-D3(BJ), 0.26 eV (47%) in rev-vdW-DF2, 0.28 eV (51%) in RPBE. Of 9 differences over 0.3 eV between those cases, r²SCAN+rVV10 had the right sign in 8, and was off by 0.39 eV (72%) on average. The references are all one laboratory's, from growth that may not have reached equilibrium, and no compound was checked. RPBE has no dispersion term, so can put a state that dispersion binds, as it does a large adsorbed molecule, far too high. The methods' agreement is therefore also counted without it. "], "members": [{"member": "Ge", "note": "Its own record lists a doubt.", "r²SCAN+rVV10": -1.7, "HSE06-D3(BJ)": -1.66, "rev-vdW-DF2": -1.61, "RPBE": -1.75}, {"member": "Si", "note": "Its own record lists a doubt.", "r²SCAN+rVV10": -1.54, "HSE06-D3(BJ)": -1.53, "rev-vdW-DF2": -1.46, "RPBE": -1.56}], "agreement": {"margin": 0.03, "all methods but RPBE": {"on_each_member's_sign": {"agree": 2, "disagree": 0}, "on_each_pair's_order": {"agree": 1, "disagree": 0}}, "all methods": {"on_each_member's_sign": {"agree": 2, "disagree": 0}, "on_each_pair's_order": {"agree": 1, "disagree": 0}}, "HSE06-D3(BJ) against r²SCAN+rVV10": {"on_each_member's_sign": {"agree": 2, "disagree": 0}, "on_each_pair's_order": {"agree": 1, "disagree": 0}, "mean_difference": 0.025, "mean_absolute_difference_as_percent_of_the_mean_size": 1.5, "mean_absolute_difference_in_changes_between_members_as_percent_of_their_mean_size": 18.8}, "rev-vdW-DF2 against r²SCAN+rVV10": {"on_each_member's_sign": {"agree": 2, "disagree": 0}, "on_each_pair's_order": {"agree": 1, "disagree": 0}, "mean_difference": 0.085, "mean_absolute_difference_as_percent_of_the_mean_size": 5.2, "mean_absolute_difference_in_changes_between_members_as_percent_of_their_mean_size": 6.2}, "RPBE against r²SCAN+rVV10": {"on_each_member's_sign": {"agree": 2, "disagree": 0}, "on_each_pair's_order": {"agree": 1, "disagree": 0}, "mean_difference": -0.035, "mean_absolute_difference_as_percent_of_the_mean_size": 2.2, "mean_absolute_difference_in_changes_between_members_as_percent_of_their_mean_size": 18.8}}}]}